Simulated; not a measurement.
{"formula": "Li2Mn3CrO8", "space_group": "C2/m", "property": "Bader charges", "method": {"name": "r²SCAN+U (U = 1.7 eV on Mn and 1 eV on Cr), with Bader's analysis of the density", "program": "our DFT code", "known_error": "In our tests on over 100 crystals, our DFT code's and VASP's mean charges of an element differed by 0.01 e in the median, and by about 0.3 e at most, in perchlorates, where our DFT code's match a calculation with all the electrons."}, "notes": ["Sites are numbered by element in the order of the structure's list, and are given only where an element's atoms differ by 0.05 e or more.", "A Bader charge is not an oxidation state: in a salt it's usually smaller, and in an alloy it also counts how the atoms share the space.", "Our own script averages the atoms' charges, and gives any maximum of the density on a bond between two like atoms of a non-metal or metalloid to those atoms.", "The remaining notes are on the crystal's structure and ground state.", "In our tests on oxides, the gap in r²SCAN with a U missed measured ones by 0.5 eV on average, and was about as often too wide as too narrow.", "r²SCAN+U can choose the wrong magnetic order, or give one to a crystal that really has none."], "caution": "The crystal's structure or ground state is in some doubt; see the notes after the results.", "structure": {"cell": {"a": 10.078, "b": 5.715, "c": 5.781, "beta": 123.14}, "sites": [["Li", "4i", 0.3865, 0, 0.133], ["Mn", "2a", 0, 0, 0], ["Mn", "4f", 0.25, 0.25, 0.5], ["Cr", "2c", 0, 0, 0.5], ["O", "4i", 0.2367, 0, 0.71], ["O", "4i", 0.2592, 0, 0.2929], ["O", "8j", 0.024, 0.2283, 0.2667]], "relaxed_in": "r²SCAN+U (U = 1.7 eV on Mn and 1 eV on Cr)", "starting_structure": "a guess, made by putting other elements into another crystal's structure, and relaxing or resizing it with learned potentials"}, "values": {"mean_charges_e": {"Li": 0.9, "Mn": 1.94, "Cr": 1.85, "O": -1.18}, "charges_of_unlike_sites_e": {"Mn1": 1.82, "Mn2": 2.0}, "mean_basin_volumes_Å3": {"Li": 3.1, "Mn": 7.1, "Cr": 7.7, "O": 13.0}}, "ground_state": {"method": "r²SCAN+U", "program": "our DFT code", "energy_above_hull_meV_per_atom": 0, "magnetic_order": "ferrimagnetic"}, "notes_on_the_results": {"notes": ["The remaining notes are on the crystal's structure and ground state.", "In rougher runs, whose k-points may differ, another magnetic order lies only 3.6 meV per Mn or Cr atom above the one that is given, and has a gap in r²SCAN+U that is about 0.4 eV wider."]}, "run_times": {"this_property": ["Our DFT code, r²SCAN+U single point with Bader charges (14 atoms, 320 k-points, spin-polarised): 65 s on 16 vCPUs (Intel Xeon)."]}}